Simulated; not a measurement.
{"formula": "Ba5Nb4O15", "space_group": "P-3m1", "property": "lattice thermal conductivity", "of": {"temperature_K": 600}, "method": {"name": "the phonons' Boltzmann equation with three-phonon, four-phonon and isotope scattering, and wave-like tunnelling between branches, on forces from r²SCAN", "program": "The DFT code, phono3py 4.13 and FourPhonon 1.3, with our own scripts for the force constants", "known_error": "In our test of r²SCAN near 300 K on 7 crystals with such strongly damped phonons, it was typically a factor of 1.4 from the measured value, and mostly too low."}, "notes": ["The conductivity is a mean over directions, for the perfect lattice as it is at 0 K, whether or not that survives to this temperature.", "The force constants were fitted to the forces in 58 randomly displaced supercells, with Born charges found by perturbation theory with r²SCAN.", "The strongest bonds set the cubic forces' share, which says little of a loosely held atom.", "The carriers' medians are weighted by the heat that each mode carries, and that of the free path needn't be the product of the other two. These medians follow whichever modes still carry the heat, so more scattering can raise them.", "Branches are counted from the lowest at each wavevector.", "The phonons' mesh has 243 wavevectors, and a listed mode's share of the heat is that of all its equivalent wavevectors together. The modes nearest Γ also stand for the longer waves that the mesh misses, so their shares, and those of the lowest frequencies, depend on the mesh. The four-phonon rates are sampled at random, so the lifetime and share of a mode that is scattered mostly that way can be far off.", "Tunnelling between branches is in the conductivity, and is left out of the shares of the heat and of the medians. Tunnelling isn't calculated again for any figure in grains, with one isotope or without four-phonon scattering.", "The grains' walls are taken to scatter every phonon.", "Wavevectors q are in the reciprocal axes of the conventional cell.", "The remaining notes are on the crystal's structure and ground state.", "In a wide-gap oxide of Ti, V, Nb, Ta, Mo or W, the gap in r²SCAN is typically 0 to 15% below the measured edge of absorption, by our tests."], "caution": "Some of these results are doubtful; see the notes after them.", "values": {"conductivity_W_per_m_K": 1.7, "conductivity_by_axis_W_per_m_K": {"a": 1.9, "b": 1.9, "c": 1.4}, "isotopically_pure_conductivity_W_per_m_K": 1.7, "conductivity_in_100_nm_grains_W_per_m_K": 1.6, "lattice_thermal_diffusivity_mm2_per_s": 0.63, "isochoric_heat_capacity_MJ_per_m3_K": 2.7, "heat_carriers": {"median_free_path_nm": 9.2, "median_speed_km_per_s": 2.6, "median_lifetime_ps": 3.0, "percent_of_heat_capacity_that_carries_half_the_heat": 0.62}, "frequency_below_which_heat_is_carried_cm-1": {"50%": 53, "90%": 298}, "percent_of_heat_by_frequency_cm-1": {"0 to 50": 49, "50 to 100": 22, "100 to 150": 6, "150 to 200": 7, "200 to 250": 2, "250 to 300": 3, "300 to 350": 4, "350 to 400": 2, "over 400": 4}, "percent_of_heat_by_branch": {"1": 18, "2": 22, "3": 16, "4": 6, "5": 5, "6": 2, "7 to 72": 31}, "modes_that_carry_the_most_heat": [{"branch": 3, "at": "q = (1/9, 0, 0)", "equivalent_wavevectors": 6, "frequency_cm-1": 44, "speed_km_per_s": 5.6, "lifetime_ps": 6.7, "percent_of_heat": 9.8}, {"branch": 2, "at": "q = (1/9, 0, 0)", "equivalent_wavevectors": 6, "frequency_cm-1": 25, "speed_km_per_s": 3.2, "lifetime_ps": 11, "percent_of_heat": 5.5}, {"branch": 1, "at": "q = (1/9, 0, 0)", "equivalent_wavevectors": 6, "frequency_cm-1": 22, "speed_km_per_s": 3.2, "lifetime_ps": 11, "percent_of_heat": 5.3}, {"branch": 2, "at": "q = (1/9, 0, 1/3)", "equivalent_wavevectors": 6, "frequency_cm-1": 37, "speed_km_per_s": 2.7, "lifetime_ps": 9.3, "percent_of_heat": 3.7}, {"branch": 3, "at": "q = (0, 0, 1/3)", "equivalent_wavevectors": 2, "frequency_cm-1": 49, "speed_km_per_s": 4.6, "lifetime_ps": 7.0, "percent_of_heat": 3.7}, {"branch": 1, "at": "q = (0, 1/9, 1/3)", "equivalent_wavevectors": 6, "frequency_cm-1": 36, "speed_km_per_s": 2.6, "lifetime_ps": 9.0, "percent_of_heat": 3.3}, {"branch": 2, "at": "q = (0, 1/9, 1/3)", "equivalent_wavevectors": 6, "frequency_cm-1": 41, "speed_km_per_s": 3.2, "lifetime_ps": 5.6, "percent_of_heat": 3.0}, {"branch": 2, "at": "q = (1/9, 1/9, 1/3)", "equivalent_wavevectors": 12, "frequency_cm-1": 47, "speed_km_per_s": 2.6, "lifetime_ps": 4.1, "percent_of_heat": 2.3}], "heat_capacity_weighted_anharmonic_linewidth_percent_of_frequency": 6.3, "cubic_forces_at_classical_thermal_displacements_percent_of_harmonic": 21, "four_phonon_percent_of_heat_carrying_phonons_scattering": 16, "tunnelling_percent_of_conductivity": 42}, "structure": {"cell": {"a": 5.811, "c": 11.821}, "sites": [["Ba", "1a", 0, 0, 0], ["Ba", "2d", "1/3", "2/3", 0.2083], ["Ba", "2d", "1/3", "2/3", 0.5708], ["Nb", "2c", 0, 0, 0.317], ["Nb", "2d", "1/3", "2/3", 0.8948], ["O", "3e", 0.5, 0, 0], ["O", "6i", 0.1634, 0.8366, 0.3871], ["O", "6i", 0.1696, 0.8304, 0.8082]], "relaxed_in": "r²SCAN", "starting_structure": "a measured one from the Crystallography Open Database"}, "ground_state": {"method": "r²SCAN", "program": "dft", "energy_above_hull_meV_per_atom": 0, "magnetic_order": "none"}, "notes_on_the_results": {"notes": ["The conductivity would be 12% higher without four-phonon scattering, and unchanged in the relaxation-time approximation.", "Our own correction for the longest sound waves, which phono3py's mesh samples poorly, gives 10% of the conductivity.", "At 600 K its phonons are strongly damped. Heat then also shifts their frequencies, which is left out, and can change the value by a third or more.", "A separate calculation of its harmonic spectrum, by frozen waves, found no imaginary mode at its own wavevectors."]}, "run_times": {"this_property": ["Drawing of randomly displaced supercells: 2 s on 4 vCPUs (AMD EPYC).", "r²SCAN single point, 58 runs: from 14 s (72 atoms, 4 k-points) to 1.8 min (120 atoms, 6 k-points) on 16 vCPUs, summing to 40 min.", "r²SCAN single point, 4 runs (72 atoms, 3 k-points): 48 to 53 s each on 4 vCPUs (Intel Xeon), summing to 3.4 min.", "r²SCAN DFPT permittivity and Born charges with their ground state (24 atoms, 36 k-points, 48-point k-mesh for the field's response in a reduced basis): 1.7 min on 16 vCPUs (AMD EPYC).", "phono3py and FourPhonon, phonon Boltzmann transport with three-phonon scattering and randomly sampled four-phonon processes, after a fit of force constants to given forces (24 atoms, 243 three-phonon q-points): 1.9 min on 16 vCPUs (AMD EPYC).", "Together these used 12 vCPU-hours."]}}